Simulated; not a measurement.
{"formula": "Hg3CdS4", "space_group": "I-42m", "property": "point defect", "of": {"defect": "S vacancy"}, "method": {"name": "DD-RSH-CAM supercell at one k-point, with the atoms held where r²SCAN+rVV10 left them after a search in PBEsol, and corrected for its size", "program": "VASP 6.6.1, with our DFT code for the band gap and the permittivities, and pydefect 0.10.1 for the correction", "known_error": "Seven anion vacancies' levels were 0.2 eV from measured ones on average."}, "notes": ["Those differ slightly, which adds to the error of any difference between the runs, and can by itself fail a check.", "Charges from +2 to 0 were calculated, in a supercell of 48 atoms whose images lie 11.0 Å apart. There, at one mean-value k-point, away from Γ, VASP relaxed eight defect structures with PBEsol, and then, with r²SCAN+rVV10, the best at each charge that the defect held. A relaxation stops, often at its first step in the second functional, once it is predicted to gain under 4 meV more in the first or 8 meV in the second, and that gain is counted. One that runs out of steps may have up to 50 meV left. The size correction (after Kumagai and Oba) uses a static permittivity of 18.3 to 18.4 by axis, from our DFT code's perturbation theory with r²SCAN. That functional gives this crystal a direct gap of only 0.24 eV, so the permittivity is a rough one, from a coarse k-mesh that avoids the points of high symmetry.", "A shallow level's depth isn't the hybrid's own, since the model takes its mass and permittivity from the study in r²SCAN.", "The remaining notes are on the crystal's structure and ground state.", "The ground state's two gaps alone don't show whether spin–orbit coupling has inverted the bands."], "caution": "Some of these results are doubtful; see the notes after them.", "values": {"host_band_gap_eV": 0.99, "stable_charges": [2, 1, 0], "further_charges_may_be_stable": true, "transition_levels": [{"charges": "+2/+1", "above_valence_band_eV": 0.98, "below_conduction_band_eV": 0.01, "kind": "shallow donor"}, {"charges": "+1/0", "above_valence_band_eV": 0.99, "below_conduction_band_eV": 0.0, "kind": "shallow donor"}]}, "structure": {"cell": {"a": 5.883, "c": 11.767}, "sites": [["Hg", "2a", 0, 0, 0], ["Hg", "4d", 0, 0.5, 0.25], ["Cd", "2b", 0, 0, 0.5], ["S", "8i", 0.2484, 0.2484, 0.3758]], "relaxed_in": "r²SCAN+rVV10", "starting_structure": "a calculated one from the Alexandria database"}, "ground_state": {"method": "r²SCAN+rVV10", "program": "our DFT code", "energy_above_hull_meV_per_atom": 35, "magnetic_order": "none"}, "notes_on_the_results": {"notes": ["VASP then ran DD-RSH-CAM on three of the defect's structures and on the perfect cell, with the atoms held. Those are the states that were stable in r²SCAN or might become so, and the hybrid hasn't tested any other charge. The valence-band top is the perfect cell's highest level, moved by r²SCAN's step from its k-point to the true top, and the gap of 1.0 eV is DD-RSH-CAM's by our DFT code. These values leave out spin–orbit coupling, which narrows the ground state's gap by 0.05 eV. DD-RSH-CAM's share of exact exchange falls from 100% at short range to 10% at long range, which is the inverse of the crystal's electronic permittivity, and is half way between at 0.4 Å.", "As the Fermi level rises through the gap, the defect's charge goes from +2 to +1, then 0. (+2/+1) is shallow: no deeper state of its electron was found, and a hydrogen-like model with a calculated band mass of 0.07 free-electron masses binds it by roughly 0.011 eV. (+1/0) is shallow: no deeper state of its electron was found, and a hydrogen-like model with a calculated band mass of 0.07 free-electron masses binds it by under 0.01 eV. No negative state was found to be stable in the gap.", "Counting from the valence-band top, the study from r²SCAN+rVV10's energies, in HSE06's gap of 0.8 eV, has (+2/0) at 0.71 eV. That puts (+2/0) 0.11 eV below HSE06's conduction-band bottom.", "At a charge of +2, its nearest Cd (at first 2.53 Å away) moves about 0.6 Å outwards, and its 3 nearest Hg (at first 2.55 Å away) move about 0.65 Å outwards.", "No run was made at a negative charge, since the search stops where PBEsol shows no level of the defect's own for more electrons, so such a state isn't ruled out.", "With so narrow a gap in r²SCAN the bands are far from parabolic, so the band mass is rough, and so is a shallow level's depth.", "The remaining notes are on the crystal's structure and ground state.", "In r²SCAN+rVV10, a gap as narrow as this crystal's is often half the real one, or less."]}, "run_times": {"this_property": ["Our DFT code, r²SCAN DFPT permittivity and Born charges with their ground state (8 atoms, 200 k-points, 10×10×10 k-mesh for the density and further k-points of its own for the field's response): 41 s on 16 vCPUs (AMD EPYC).", "Our DFT code, RPA@r²SCAN dielectric matrix at one q-point with its ground state (8 atoms, 4 k-points, 849 empty bands, 150 eV screening cutoff): 19 s on 16 vCPUs (AMD EPYC).", "Our DFT code, DD-RSH-CAM single point (8 atoms, 75 k-points): 44 s on 16 vCPUs (AMD EPYC).", "Our DFT code, DD-RSH-CAM's screened stand-in single point with band energies (8 atoms, 75 k-points, bands at 3 k-points): 63 s on 16 vCPUs (AMD EPYC).", "Our DFT code, r²SCAN single point, 2 runs (8 atoms): 7 s (200 k-points) and 10 s (75 k-points) on 4 vCPUs.", "Our DFT code, r²SCAN single point with band energies, 3 runs (8 atoms): from 7 s (147 k-points, bands at 3 k-points) to 22 s (147 k-points, bands at 70 k-points) on 4 vCPUs, summing to 37 s.", "Our DFT code, HSE06 single point (8 atoms, 75 k-points): 35 s on 16 vCPUs (AMD EPYC).", "Our DFT code, HSE06 single point with band energies (8 atoms, 75 k-points, bands at 3 k-points): 58 s on 16 vCPUs (AMD EPYC).", "Our DFT code, r²SCAN DFPT permittivity and Born charges with their ground state (8 atoms, 75 k-points): 9.1 min on 4 vCPUs (AMD EPYC).", "Our DFT code, r²SCAN DFPT Γ-point phonons with their ground state (8 atoms, 75 k-points): 7.1 min on 16 vCPUs (AMD EPYC).", "pydefect, finite-size charge corrections, 10 runs: 2 to 5 s each on 4 vCPUs, summing to 25 s.", "Its runs, timed or not, include those on the perfect crystal, and the semilocal search for the defect's structures."]}}